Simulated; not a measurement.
{"formula": "La3O3Se", "space_group": "R-3", "property": "electric field gradients and quadrupole couplings", "method": {"name": "r²SCAN", "program": "dft", "known_error": "In our tests on 74 crystals, 83 quadrupole couplings of various elements lay typically 10% from the measured ones, and within 25% four times in five, though small ones can be far off."}, "notes": ["The gradients are for atoms at rest. Vzz is the tensor's principal value of largest size. A coupling is the size of eQVzz/h, for the isotope's tabulated quadrupole moment Q (Stone, IAEA, INDC(NDS)-0833, 2021)."], "caution": "The crystal's structure or ground state is in some doubt; see the notes after the results.", "structure": {"cell": {"a": 7.055, "c": 21.387}, "sites": [["La", "18f", -0.0001, 0.331, 0.4043], ["O", "18f", 0.0001, 0.3335, 0.2915], ["Se", "6c", 0, 0, 0.1667]], "relaxed_in": "r²SCAN", "starting_structure": "a calculated one from the Alexandria database"}, "values": {"sites": {"La": {"Vzz_1e21_V_per_m2": 4.49, "asymmetry": 0.19, "Vzz_axis": "at 55° to its shortest bond (to O)", "isotope": "139La", "quadrupole_coupling_size_MHz": 22.4, "highest_NQR_line_MHz": 4.77}, "O": {"Vzz_1e21_V_per_m2": -1.11, "asymmetry": 0.39, "isotope": "17O", "quadrupole_coupling_size_MHz": 0.689, "highest_NQR_line_MHz": 0.201}, "Se": {"Vzz_1e21_V_per_m2": 2.84, "asymmetry": 0.0}}}, "ground_state": {"method": "r²SCAN", "program": "dft", "energy_above_hull_meV_per_atom": 24, "magnetic_order": "none"}, "notes_on_the_results": {"notes": ["The remaining notes are on the crystal's structure and ground state.", "In r²SCAN, a gap as narrow as this crystal's is often half the real one, or less."]}, "run_times": {"this_property": ["r²SCAN single point with electric field gradients (14 atoms, 162 k-points): 19 s on 4 vCPUs (AMD EPYC)."]}}